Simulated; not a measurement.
{"formula": "Tl2NiRh3F12", "space_group": "R-3m", "property": "relaxed structure and formation energy", "method": {"name": "r²SCAN+U (U = 2.4 eV on Ni)", "program": "our DFT code", "known_error": "On oxides and halides with a U in our tests, it missed measured formation enthalpies by 0.03 eV per atom and volumes by 1% on average. Its competing phases and elements may have used any of our builds. Put on one zero, their energies agreed within 0.13 meV per atom in nine of ten, but about one magnetic run in fifty ended in another state."}, "notes": ["A learned potential took the relaxation's first steps, and DFT finished it. No distortion of lower symmetry was looked for, except any that an order of spins or orbitals brings, so the crystal may be unstable against one.", "The values with spin–orbit coupling rest on a further run, with no atom moved and the spins started along c. All the others leave it out. In our tests on six compounds, our DFT code and VASP differed by 0.01 eV per atom on average in the coupling's effect on the formation energy.", "The hull is built from a list of measured and predicted phases of these elements, in the same method. Most of those were relaxed by a learned potential and then loosely by DFT, which in a few left the potential's cell as it was.", "The energies of the metals with a U, and of O₂, F₂ and Cl₂, each have a shift that is fitted to measured formation enthalpies.", "In our tests on fluorides of Cr and Co, the method favoured the metal's higher valence by about 0.2 eV per metal atom, which bears on the energy above the hull.", "The states at the Fermi level are averaged over about 0.1 eV.", "A label such as F1 counts that element's sites, in the structure's order.", "The formation energy is relative to hcp Tl, Ni's fitted energy, fcc Rh and F₂'s fitted energy.", "Our list of phases has no other structure of this formula, so none was compared.", "r²SCAN+U can choose the wrong magnetic order, or give one to a crystal that really has none."], "caution": "Some of these results are doubtful; see the notes after them.", "values": {"formation_energy_eV_per_atom": -1.879, "energy_above_hull_meV_per_atom": 51, "band_gap_eV": 0.0, "states_at_fermi_level_per_eV_per_atom": 0.25, "unenhanced_sommerfeld_coefficient_mJ_per_K2_per_mol_of_atoms": 0.59, "density_g_per_cm3": 5.87, "volume_Å3_per_atom": 15.77, "magnetic_order": "ferromagnetic", "kind_of_order_is_decided_in_this_method": true, "net_moment_μB_per_formula_unit": 1.0, "formation_energy_with_spin_orbit_eV_per_atom": -1.859, "band_gap_with_spin_orbit_eV": 0.0, "states_at_fermi_level_with_spin_orbit_per_eV_per_atom": 0.23, "dimensions_of_bonding": 3, "is_polar": false, "nearest_neighbours_Å": {"Ni–F": 1.99, "Rh–F": 1.99, "Tl–F": 2.87}, "neighbours": {"Tl": "9 F (3 at 2.87, 3 at 3.09 and 3 at 3.43 Å) [6 more F at 3.84 Å]", "Ni": "6 F at 1.99 Å [NiF₆ octahedron, angles 85 to 95°]", "Rh": "6 F (2 at 1.99 and 4 at 2.03 Å) [RhF₆ octahedron, angles 83 to 97°]", "F1": "1 Rh at 1.99 Å, 1 Ni at 1.99 Å (Rh–F–Ni 135°) and 1 Tl at 2.87 Å", "F2": "2 Rh at 2.03 Å (132° apart) and 2 Tl at 3.09 and 3.43 Å"}, "shortest_distances_of_other_pairs_Å": {"Ni–Rh": 3.66, "Rh–Rh": 3.71, "Tl–Rh": 3.81}, "lowest_mixture_of_other_formulas": [{"formula": "TlRhF4", "space_group": "C2/c", "share_of_atoms": 0.667, "formation_energy_eV_per_atom": -1.911, "structure_is_from": "OQMD"}, {"formula": "NiF2", "space_group": "P4_2/mnm", "share_of_atoms": 0.167, "formation_energy_eV_per_atom": -2.309, "structure_is_from": "the Materials Project"}, {"formula": "RhF3", "space_group": "R-3c", "share_of_atoms": 0.148, "formation_energy_eV_per_atom": -1.827, "structure_is_from": "the Materials Project"}, {"formula": "Rh", "share_of_atoms": 0.018}], "energy_above_that_mixture_meV_per_atom": 51}, "structure": {"cell": {"a": 7.426, "c": 17.835}, "sites": [["Tl", "6c", 0, 0, 0.3435], ["Ni", "3a", 0, 0, 0], ["Rh", "9d", 0.5, 0, 0.5], ["F", "18h", 0.1317, 0.8683, 0.9418], ["F", "18h", 0.1305, 0.8695, 0.198]], "relaxed_in": "r²SCAN+U (U = 2.4 eV on Ni)", "before_relaxation": {"source": "a calculated one from the Alexandria database", "space_group": "R-3m", "cell": {"a": 7.508, "c": 18.041}, "sites": [["Tl", "6c", 0, 0, 0.3554], ["Ni", "3a", 0, 0, 0], ["Rh", "9d", 0.5, 0, 0.5], ["F", "18h", 0.1328, 0.8672, 0.9425], ["F", "18h", 0.1336, 0.8664, 0.1967]]}}, "notes_on_the_results": {"notes": ["Through its 9 F, Tl shares faces with 3 Rh, edges with 3 Tl, and corners with 3 Ni and 6 Rh. Through its 6 F, Ni shares corners with 6 Tl and 6 Rh. Through its 6 F, Rh shares faces with 2 Tl, and corners with 4 Tl, 2 Ni and 4 Rh (Rh–F–Rh 132°).", "Occupations of the d shells' natural orbitals, out of 1 for each spin, with U = 2.4 eV on Ni: Ni, majority 1.00 × 3, 0.99 × 2 and minority 1.00 × 2, 0.99, 0.11 × 2.", "The electrons with a U may settle in several states, and this is the lowest that a search found in this cell.", "Its Fermi level lies about 0.2 eV above a gap of about 0.9 eV, with 1 electron between them for every 18 atoms.", "The crystal comes out as a metal with its U, which suits insulators: a U favours moments, and an order of charges or orbitals that would open a gap can be missed."]}, "run_times": {"relaxation_and_ground_state": ["The learned potential PET-OMat, first guess at the structure, which DFT may not use (18 atoms): 10 s on 4 vCPUs (AMD EPYC).", "Our DFT code, r²SCAN+U single point, 9 runs (18 atoms): from 13 s (3×3×3 k-mesh, spin-polarised, light settings) to 27 s (4×4×4 k-mesh, spin-polarised, light settings) on 4 vCPUs (Intel Xeon), summing to 3.0 min.", "Our DFT code, r²SCAN+U single point, 14 runs (spin-polarised, light settings): from 5 s (18 atoms, 128 k-points) to 52 s (36 atoms, 64 k-points) on 16 vCPUs, summing to 4.8 min.", "Our DFT code, r²SCAN+U search for the lowest filling of the orbitals, 2 runs (18 atoms, 2×2×2 k-mesh, spin-polarised, light settings): 14 to 49 s each on 4 vCPUs (Intel Xeon).", "Our DFT code, r²SCAN+U relaxation, 9 runs (spin-polarised): from 19 s (18 atoms, 7×7×7 k-mesh, 2 steps) to 76 s (36 atoms, 200 k-points, 2 steps) on 16 vCPUs (Intel Xeon), summing to 5.1 min.", "Our DFT code, r²SCAN+U single point with band energies, 2 runs (18 atoms, 400 k-points, spin-polarised): 38 s (bands at 101 k-points) and 43 s (bands at 15 k-points) on 16 vCPUs.", "Our DFT code, r²SCAN+U single point with density of states (18 atoms, 4×4×4 k-mesh, 8×8×8 k-mesh for the density of states, spin-polarised): 16 s on 16 vCPUs (Intel Xeon).", "Our DFT code, r²SCAN+U+SOC single point with density of states (18 atoms, 4×4×4 k-mesh, 8×8×8 k-mesh for the density of states): 31 s on 16 vCPUs (AMD EPYC).", "Together these used 3.5 vCPU-hours."]}}